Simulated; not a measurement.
{"formula": "TlSe2Cl6", "space_group": "C2/c", "property": "orbital make-up of the electronic states", "method": {"name": "r²SCAN+rVV10, with Löwdin's projections of the states", "program": "our DFT code", "known_error": "In our tests on 61 crystals, our DFT code and VASP agreed within 0.05 eV on a centre and 1 point on a share nine times in ten, but another choice of orbitals often changes a share by 10 to 60% of itself, and typically moves a centre by 0.1 eV, or by 0.3 for an early metal's d and 0.7 for a metal's p."}, "notes": ["Our DFT code projects the states on free atoms' orbitals, made orthogonal by Löwdin's method, and our own script averages over energy, so counts and shares are approximate.", "A shell's centre is the mean energy of the middle 80% of its filled states, over all its element's atoms, and its marks are the means around their 10% and 90% points. Its count includes its share of the bonds, so a formally empty shell has one too.", "Energies are from the Fermi level, and states are counted down to −17 eV. A shell may have gaps between its marks, so its centre is a mean and needn't be a level. Weight in a distant band can pull a mark far out, and the centre too.", "Densities of states are of both spins, and are converged to about 5%, except beside narrow peaks and in dips. Those at the Fermi level are averaged over about 0.1 eV, so beside a steep edge they take in its tail.", "The rest of the states lies in shells that aren't named, such as most elements' outer s, or in no orbital, as between the atoms.", "These states are calculated without spin–orbit coupling, which would split Se 4p and Tl 6p.", "The remaining notes are on the crystal's structure and ground state.", "Without a U, r²SCAN+rVV10 can turn an insulating oxide or halide with moments into a metal.", "r²SCAN+rVV10 can give a metal moments that are too large, or that the real one lacks, and can choose the wrong order."], "caution": "The crystal's structure or ground state is in some doubt; see the notes after the results.", "structure": {"cell": {"a": 13.934, "b": 10.719, "c": 7.189, "beta": 92.62}, "sites": [["Tl", "4e", 0, 0.1349, 0.25], ["Se", "8f", 0.2667, 0.1592, 0.772], ["Cl", "8f", 0.1512, 0.0741, 0.5664], ["Cl", "8f", 0.125, 0.2602, 0.9635], ["Cl", "8f", 0.1098, 0.4026, 0.3891]], "relaxed_in": "r²SCAN+rVV10", "starting_structure": "a calculated one from the Alexandria database"}, "values": {"filled_shells": {"Tl 6s": {"electrons_per_atom": 1.9, "centre_eV": -3.76, "lower_mark_eV": -5.9, "upper_mark_eV": -1.2}, "Tl 6p": {"electrons_per_atom": 0.8, "centre_eV": null, "lower_mark_eV": null, "upper_mark_eV": -2.1}, "Se 4p": {"electrons_per_atom": 3.4, "centre_eV": null, "lower_mark_eV": null, "upper_mark_eV": -0.3}, "Cl 3p": {"electrons_per_atom": 5.3, "centre_eV": -2.91, "lower_mark_eV": -5.5, "upper_mark_eV": -1.5}}, "states_at_the_fermi_level_per_eV_per_atom": 0.24, "mean_states_per_eV_per_atom_in_ranges_from_the_fermi_level": {"−1.5 to 0 eV": 0.35, "−0.3 to 0 eV": 0.48, "0 to 0.3 eV": 0.36, "0 to 1.5 eV": 0.074}, "shares_at_the_fermi_level_percent": {"Se 4p": 62, "Cl 3p": 34, "Tl 6s": 1, "Tl 6p": 1, "the rest": 1}, "states_at_the_fermi_level_per_eV_per_atom_of_its_element": {"Tl 6s": 0.022, "Tl 6p": 0.022, "Se 4p": 0.67, "Cl 3p": 0.12}}, "ground_state": {"method": "r²SCAN+rVV10", "program": "our DFT code", "energy_above_hull_meV_per_atom": 126, "magnetic_order": "ferromagnetic", "kind_of_order_is_decided_in_this_method": false}, "notes_on_the_results": {"notes": ["Part of Tl 6p lies far down, among the s bands, which pull its lower mark down to −15.9 eV, and can pull its centre too, which comes out at −6.08 eV, so neither is given as a value.", "Part of Se 4p lies far down, among the s bands, which pull its lower mark down to −10.0 eV, and can pull its centre too, which comes out at −3.88 eV, so neither is given as a value.", "Within 1.5 eV of the Fermi level the density of states, per eV and atom and averaged over about 0.1 eV, is highest (0.62) at −0.20 eV. It stays above half of that from −0.47 to −0.08 eV. Within 1.5 eV of the Fermi level it is lowest (0.000) at +1.25 eV.", "The remaining notes are on the crystal's structure and ground state.", "The crystal's relaxation moved far from the starting structure.", "The magnetic order is undecided, since a rougher run with opposed spins, which are slight within the atomic spheres, ended near or below parallel spins and wasn't followed up."]}, "run_times": {"this_property": ["Our DFT code, r²SCAN+rVV10 single point with density of states (18 atoms, 5×5×5 k-mesh, 576-point k-mesh for the density of states, spin-polarised): 3.0 min on 16 vCPUs (Intel Xeon)."]}}